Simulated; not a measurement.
{"formula": "RbCd4As2P", "space_group": "R-3m", "property": "relaxed structure and formation energy", "method": {"name": "r²SCAN+rVV10", "program": "dft"}, "notes": ["A learned potential took the relaxation's first steps, and DFT finished it. No distortion of lower symmetry was looked for, except any that an order of spins or orbitals brings, so the crystal may be unstable against one.", "The hull is built from a list of measured and predicted phases of these elements, in the same method. Most of those were relaxed by a learned potential and then loosely by DFT, which in a few left the potential's cell as it was.", "A label such as Cd1 counts that element's sites, in the structure's order.", "The formation energy is relative to bcc Rb, hcp Cd, grey As and black P (measured enthalpies usually start from red P or else from white P, which lies higher).", "Our list of phases has no other structure of this formula, so none was compared."], "caution": "Some of these results are doubtful; see the notes after them.", "structure": {"cell": {"a": 4.45, "c": 36.466}, "sites": [["Rb", "3a", 0, 0, 0], ["Cd", "6c", 0, 0, 0.1961], ["Cd", "6c", 0, 0, 0.4149], ["As", "6c", 0, 0, 0.2687], ["P", "3b", 0, 0, 0.5]], "relaxed_in": "r²SCAN+rVV10", "before_relaxation": {"source": "a calculated one from the Open Quantum Materials Database", "space_group": "R-3m", "cell": {"a": 4.504, "c": 36.903}, "sites": [["Rb", "3a", 0, 0, 0], ["Cd", "6c", 0, 0, 0.1959], ["Cd", "6c", 0, 0, 0.4153], ["As", "6c", 0, 0, 0.2686], ["P", "3b", 0, 0, 0.5]]}}, "values": {"formation_energy_eV_per_atom": -0.306, "energy_above_hull_meV_per_atom": 11, "cohesive_energy_eV_per_atom": 2.28, "band_gap_eV": 0.0, "states_at_fermi_level_per_eV_per_atom": 0.02, "unenhanced_sommerfeld_coefficient_mJ_per_K2_per_mol_of_atoms": 0.06, "density_g_per_cm3": 5.7, "volume_Å3_per_atom": 26.06, "magnetic_order": "none", "dimensions_of_bonding": 3, "is_polar": false, "nearest_neighbours_Å": {"Cd–As": 2.64, "Cd–P": 2.78, "Rb–As": 3.49}, "neighbours": {"Rb": "6 As at 3.49 Å [RbAs₆ octahedron, angles 79 to 101°]", "Cd1": "1 As at 2.65 Å, 3 P at 2.78 Å and 6 Cd (3 at 3.27 and 3 at 3.35 Å) [CdAsP₃ tetrahedron, angles 106 to 113°]", "Cd2": "3 As at 2.64 Å, 1 P at 3.10 Å and 3 Cd at 3.27 Å [CdAs₃P tetrahedron, uneven bonds, angles 104 to 115°]", "As": "4 Cd (3 at 2.64 and 1 at 2.65 Å) and 3 Rb at 3.49 Å", "P": "8 Cd (6 at 2.78 and 2 at 3.10 Å)"}, "shortest_distances_of_other_pairs_Å": {"Rb–Cd": 3.93}, "lowest_mixture_of_other_formulas": [{"formula": "RbCd4As3", "space_group": "R-3m", "share_of_atoms": 0.667, "formation_energy_eV_per_atom": -0.333, "structure_is_from": "the Materials Project"}, {"formula": "RbCd4P3", "space_group": "R-3m", "share_of_atoms": 0.333, "formation_energy_eV_per_atom": -0.284, "structure_is_by_analogy": true}], "energy_above_that_mixture_meV_per_atom": 11}, "notes_on_the_results": {"notes": ["The states at the Fermi level are averaged over about 0.1 eV. Its bands overlap so little that this average may be what gives it most of them, so they and the Sommerfeld coefficient are only rough.", "Through its 1 As and 3 P, Cd1 shares edges with 6 Cd, and corners with 12 Cd (Cd–P–Cd 106 to 180°). Through its 3 As and 1 P, Cd2 shares edges with 3 Cd, and corners with 10 Cd (Cd–As/P–Cd 113 to 180°). That count leaves out Rb.", "No lower state came from starting with parallel spins.", "It has no gap, as the valence and conduction bands overlap, by at least 0.07 eV.", "Its bands, in r²SCAN+rVV10, touch or overlap only slightly, and that functional can close a real gap."], "on_the_method": {"known_error": "On compounds with a large volume per atom in our tests, it missed measured formation enthalpies by 0.06 eV per atom and volumes by 1.7% on average. Its competing phases and elements may have used any of our builds. Put on one zero, their energies agreed within 0.13 meV per atom in nine of ten, but about one magnetic run in fifty ended in another state."}}, "run_times": {"relaxation_and_ground_state": ["The learned potential PET-MAD, first guess at the structure, which DFT may not use (8 atoms): 13 s on 4 vCPUs (AMD EPYC).", "r²SCAN+rVV10 single point, 5 runs (8 atoms): from 9 s (169 k-points, light settings) to 24 s (578 k-points) on 4 vCPUs (Intel Xeon), summing to 76 s.", "r²SCAN+rVV10 relaxation (8 atoms, 196 k-points, 6 steps): 5 s on 16 vCPUs (AMD EPYC).", "r²SCAN+rVV10 single point with band energies, 2 runs (8 atoms, 338 k-points): 11 s (bands at 150 k-points) and 50 s (bands at 508 k-points) on 16 vCPUs (Intel Xeon).", "r²SCAN+rVV10 single point with band energies (8 atoms, 338 k-points, bands at 13 k-points): 35 s on 4 vCPUs (Intel Xeon).", "Together these used 26 vCPU-minutes."]}}